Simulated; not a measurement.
{"material": "amorphous Si₅₂Sr₄₀Mg₈ oxide", "family": "silicate glasses and oxynitrides", "design": {"base": "Si", "second": "Mg", "second_percent": 8, "third": "Sr", "third_percent": 40, "fourth": null, "fourth_percent": 0, "nitrogen": 0}, "nominal_atomic_percent": {"Mg": 3.17, "O": 60.32, "Si": 20.63, "Sr": 15.87}, "method": "One cell of this glass, which learned potentials quenched from the melt and DFT then relaxed. One cell's values scatter about the glass's. Springs kept the hot anions from pairing. So fast a quench leaves more disorder than a real glass has, and the composition may really crystallise or unmix. VASP then calculated the cells in r²SCAN+rVV10 at one k-point, without spin. A cell counts as relaxed if no force is over 0.15 eV/Å. A learned potential proposes how the ions follow a strain or a field, and directions in which it slides are pinned. That can leave one cell's modulus a fifth too high. The moduli are Voigt's averages, an upper bound. Neighbours are counted within 1.32 times the cation's usual distance to its three nearest anions, and their means are over the cations. The mean bond length averages each kind of bond's median. The formation energy is from the elements' crystals and molecules, whose runs had their own cutoff and k-meshes, with no correction. The electrons' responses are plain r²SCAN's. The spectrum is of independent electrons on a finer mesh, with the empty bands raised by HSE06's shift. Tauc's line is fitted where α is 30,000 to 200,000 per cm, and no gap is given where it ends well below the cells' lowest transitions. The index is at 633 nm, from ε∞ in a finite field, with that spectrum's dispersion.", "check_against_measurements": {"summary": "Against measurements on dense films and bulk glasses of oxides and oxynitrides, this method's mean error, and its root-mean-square error in a change, were: density 1% low and 5% (45 cases); Young's modulus 18% low and 21% (29 cases); index 1% high and 3% (34 cases); dielectric constant κ 3% low and 37% (76 cases); Tauc gap 13% low and 23% (31 cases, and 1 with no value). Over amorphous materials of all sorts, they were 1% high and 2% for 50 bond lengths, and 1% high and 13% for 53 coordination numbers. No formation energy or thermal conductivity was compared.", "properties": {"density": {"bar": "met", "least_change_taken_as_resolved": "12%"}, "Young's modulus": {"bar": "missed, with an error in a change of 21% (23% among films), against a bar of 11% and 64% for predicting no change", "least_change_taken_as_resolved": "26%"}, "refractive index": {"bar": "missed, with an error in a change of 4.1% among films, against a bar of 3.5% and 19% for predicting no change", "least_change_taken_as_resolved": "7%"}, "dielectric constant κ": {"bar": "missed, with an error in a change of 37% (45% among films), against a bar of 15% and 90% for predicting no change", "least_change_taken_as_resolved": "57%"}, "Tauc gap": {"bar": "missed, with an error in a change of 23%, against a bar of 9% and 39% for predicting no change", "least_change_taken_as_resolved": "26%"}, "mean bond length": {"bar": "missed, with an error in a change of 2.7% among films, against a bar of 2% and 22% for predicting no change", "least_change_taken_as_resolved": "4%"}, "mean coordination number": {"bar": "missed, with an error in a change of 13% (15% among films), against a bar of 10% and 69% for predicting no change", "least_change_taken_as_resolved": "17%"}}}, "atoms_in_the_cell": {"Mg": 3, "O": 61, "Si": 21, "Sr": 16}, "density_g_per_cm3": 3.404, "youngs_modulus_gpa": 51.154, "mean_coordination": 5.2, "mean_bond_length_angstrom": 2.154, "formation_energy_ev_per_atom": -3.162, "bulk_modulus_gpa": 40.525, "shear_modulus_gpa": 19.833, "failures": [], "structure_from_the_learned_potential": {"cubic_cell_side_angstrom": 11.431, "positions_angstrom": {"Mg": [[11.149, 4.437, 7.375], [3.006, 0.159, 3.463], [1.903, 10.787, 10.254]], "O": [[7.769, 2.722, 5.308], [1.806, 1.83, 6.505], [10.1, 2.851, 6.834], [7.121, 0.254, 8.897], [4.166, 9.633, 7.129], [8.306, 5.173, 5.307], [1.555, 10.058, 6.681], [1.903, 2.488, 9.129], [4.103, 10.638, 2.196], [5.854, 2.464, 2.981], [5.845, 4.511, 5.644], [9.327, 0.488, 11.115], [0.479, 6.44, 0.123], [1.851, 7.069, 5.473], [6.548, 3.506, 10.516], [0.864, 4.631, 5.789], [8.615, 0.852, 6.901], [7.428, 3.866, 7.677], [10.233, 11.135, 2.585], [4.219, 6.306, 3.222], [7.067, 6.022, 9.805], [11.423, 2.054, 10.999], [2.292, 9.22, 9.083], [5.893, 8.206, 11.129], [6.115, 11.356, 0.526], [1.862, 5.227, 2.166], [7.906, 9.858, 6.981], [9.96, 7.23, 5.027], [0.063, 11.375, 9.485], [7.249, 7.721, 2.522], [1.083, 6.192, 7.905], [8.895, 4.565, 11.19], [8.118, 11.256, 3.972], [6.925, 5.722, 0.902], [4.236, 1.651, 1.009], [3.919, 11.337, 5.095], [11.069, 3.935, 9.273], [10.305, 10.223, 5.186], [9.846, 5.862, 7.379], [4.742, 6.834, 9.028], [2.823, 0.199, 8.39], [0.442, 11.064, 0.53], [9.205, 5.988, 2.021], [6.9, 8.423, 8.832], [4.172, 2.352, 7.822], [4.267, 4.152, 1.777], [11.05, 4.252, 1.445], [3.325, 5.286, 6.796], [1.617, 4.118, 11.117], [9.544, 8.479, 8.493], [5.549, 9.147, 4.969], [8.582, 3.413, 2.144], [7.868, 7.358, 6.608], [3.658, 11.088, 10.997], [1.195, 0.494, 3.017], [8.703, 7.769, 0.144], [3.567, 6.538, 0.675], [10.097, 1.394, 4.719], [3.311, 2.232, 3.458], [0.825, 9.3, 2.513], [6.02, 0.036, 6.445]], "Si": [[0.902, 5.075, 0.808], [4.912, 10.339, 5.823], [10.915, 0.489, 10.892], [9.113, 6.363, 6.072], [9.444, 4.482, 1.383], [8.034, 6.984, 1.342], [4.518, 11.43, 0.875], [2.711, 10.062, 7.765], [3.508, 5.597, 1.952], [7.331, 4.117, 6.117], [6.032, 7.38, 9.786], [1.821, 5.762, 6.484], [8.126, 8.468, 7.792], [4.393, 2.614, 2.312], [7.358, 11.333, 7.362], [2.661, 1.782, 7.845], [7.234, 4.873, 10.959], [0.774, 3.149, 10.09], [9.714, 11.27, 4.139], [9.125, 2.036, 5.886], [0.392, 10.789, 2.202]], "Sr": [[4.366, 7.036, 5.553], [0.417, 7.203, 3.376], [6.649, 4.767, 3.183], [5.107, 4.594, 8.238], [2.506, 6.954, 9.927], [7.761, 9.928, 10.759], [7.782, 1.161, 1.947], [7.939, 8.915, 4.517], [4.897, 8.335, 1.839], [0.044, 8.265, 6.782], [4.921, 2.115, 5.39], [1.029, 2.724, 4.288], [10.081, 6.487, 9.853], [8.823, 2.562, 9.245], [5.173, 1.339, 9.87], [11.353, 0.27, 7.019]]}}, "structure_relaxed_by_dft": {"cubic_cell_side_angstrom": 11.404, "positions_angstrom": {"Mg": [[11.14, 4.411, 7.363], [2.961, 0.154, 3.464], [1.868, 10.755, 10.217]], "O": [[7.733, 2.715, 5.26], [1.793, 1.872, 6.488], [10.09, 2.85, 6.766], [7.143, 0.262, 8.876], [4.157, 9.619, 7.113], [8.306, 5.151, 5.3], [1.547, 10.065, 6.618], [1.947, 2.496, 9.131], [4.064, 10.626, 2.194], [5.827, 2.466, 2.961], [5.832, 4.527, 5.635], [9.293, 0.543, 11.105], [0.475, 6.436, 0.131], [1.883, 7.087, 5.504], [6.54, 3.482, 10.502], [0.838, 4.662, 5.739], [8.604, 0.855, 6.855], [7.403, 3.808, 7.656], [10.191, 11.031, 2.553], [4.24, 6.279, 3.235], [7.041, 6.004, 9.778], [0.071, 2.029, 11.039], [2.233, 9.198, 9.021], [5.887, 8.186, 11.125], [6.084, 11.303, 0.518], [1.867, 5.233, 2.184], [7.89, 9.83, 6.961], [9.956, 7.222, 5.071], [0.027, 11.384, 9.443], [7.239, 7.708, 2.526], [1.078, 6.148, 7.904], [8.884, 4.558, 11.171], [8.078, 11.217, 3.944], [6.907, 5.709, 0.901], [4.219, 1.649, 0.973], [3.904, 11.327, 5.082], [11.046, 3.871, 9.26], [10.271, 10.199, 5.174], [9.806, 5.813, 7.407], [4.716, 6.829, 9.005], [2.8, 0.208, 8.358], [0.419, 10.98, 0.506], [9.183, 5.973, 2.03], [6.871, 8.417, 8.822], [4.189, 2.338, 7.787], [4.252, 4.15, 1.74], [11.035, 4.245, 1.462], [3.316, 5.232, 6.771], [1.63, 4.123, 11.11], [9.522, 8.454, 8.485], [5.548, 9.134, 4.955], [8.562, 3.399, 2.153], [7.834, 7.32, 6.613], [3.623, 11.039, 10.955], [1.153, 0.491, 2.988], [8.694, 7.75, 0.137], [3.56, 6.558, 0.692], [10.062, 1.386, 4.653], [3.279, 2.23, 3.421], [0.862, 9.247, 2.498], [6.009, 0.05, 6.432]], "Si": [[0.908, 5.078, 0.825], [4.905, 10.328, 5.807], [10.884, 0.499, 10.88], [9.097, 6.337, 6.092], [9.427, 4.47, 1.39], [8.018, 6.971, 1.34], [4.484, 11.395, 0.859], [2.691, 10.055, 7.718], [3.513, 5.597, 1.958], [7.313, 4.101, 6.1], [6.009, 7.369, 9.772], [1.823, 5.749, 6.471], [8.098, 8.446, 7.784], [4.368, 2.612, 2.279], [7.356, 11.312, 7.333], [2.665, 1.795, 7.822], [7.223, 4.857, 10.935], [0.801, 3.129, 10.092], [9.679, 11.225, 4.104], [9.1, 2.036, 5.827], [0.386, 10.725, 2.181]], "Sr": [[4.398, 7.009, 5.565], [0.433, 7.172, 3.43], [6.643, 4.754, 3.179], [5.104, 4.582, 8.226], [2.493, 6.958, 9.923], [7.758, 9.907, 10.744], [7.738, 1.161, 1.935], [7.937, 8.879, 4.516], [4.904, 8.34, 1.87], [0.068, 8.256, 6.817], [4.888, 2.139, 5.359], [0.998, 2.75, 4.239], [10.074, 6.466, 9.836], [8.803, 2.522, 9.222], [5.167, 1.313, 9.83], [11.323, 0.306, 6.975]]}}, "run_times": ["melt and quench on the learned potential PET-MAD-S 1.6 (with VASP's single points, to correct its pressure), 6 runs (98 to 103 atoms): 3,276 to 8,802 s each on 4 vCPUs (AMD EPYC, Intel Xeon).", "r²SCAN+rVV10 relaxation in VASP, 6 runs (98 to 103 atoms): 532 to 1,218 s each on 16 vCPUs (AMD EPYC, Intel Xeon).", "r²SCAN response to a field in VASP, 4 runs (98 to 103 atoms): 880 to 2,177 s each on 16 vCPUs (AMD EPYC, Intel Xeon).", "r²SCAN+rVV10 force constants in VASP, 4 runs (98 to 103 atoms): 566 to 735 s each on 16 vCPUs (AMD EPYC, Intel Xeon).", "r²SCAN+rVV10 elastic constants in VASP, 6 runs (98 to 103 atoms): 838 to 1,293 s each on 16 vCPUs (AMD EPYC, Intel Xeon).", "HSE06 levels in VASP, 4 runs (98 to 103 atoms): 217 to 267 s each on 16 vCPUs (AMD EPYC, Intel Xeon).", "r²SCAN optical spectrum in VASP, 4 runs (98 to 103 atoms): 422 to 1,523 s each on 16 vCPUs (AMD EPYC, Intel Xeon).", "r²SCAN response to a field in VASP (again, by damped steps, as the Born charges had missed their sum rule), 2 runs (101 to 103 atoms): 2,759 to 3,223 s each on 16 vCPUs (AMD EPYC)."]}